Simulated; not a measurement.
{"material": "amorphous SiO₂/largely crystalline HfO₂ with an oxide layer of 75% Y and 25% La", "family": "dipole layers between amorphous silica and largely crystalline hafnia", "design": {"dopant": "Y", "codopant": "La", "share": 25}, "added_cations_1e14_per_cm2": {"La": 1.81, "Y": 5.44}, "method": "Learned potentials made this structure. NEP89 quenched the two films, and PET-MAD relaxed them, and then, with every mass set to 25 u, melted the middle of the stack at 5000 K, held it at 3200 K for 4.5 ps, cooled it to 1400 K in 9 ps and then to 100 K, and relaxed it. r²SCAN at 500 eV (PAW, Γ point, dipole correction) then relaxed it for up to 12 steps, towards 0.12 eV/Å. Atoms tagged 0 stayed where the potentials put them, and those tagged 2 moved as one body. The undoped stacks' and crystalline oxides' values were calculated beforehand in the DFT code, with the same PAW files. A threshold shift is the vacuum step of a blank, which is the same stack with a layer of HfO₂, less this stack's.", "check_against_measurements": "This method missed its check: for six elements, differences between mean shifts were 0.32 V off, where 0.25 was allowed and predicting no change gives 0.44. That supports a large change's direction, and not its size. The other quantities are unchecked. Measured with Y alone, in other stacks: −0.14 V for 0.1 nm of its oxide, and −0.22 V for 0.7 nm (Zheng et al., IEEE Transactions on Electron Devices, 2022).", "limits": "There is no silicon channel, gate metal or fixed charge, and the layer was put at the interface by hand. The potentials have no explicit long-range electrostatics. PET-MAD's energies favour large dipoles more than r²SCAN's do, so it probably exaggerates differences between layers. The slab's free faces can set its gap. The melt's height is fixed by an assumed volume for each oxide, which the added thickness mostly repeats.", "note": "This is one small glass. Its step scatters from glass to glass by 0.6 to 1.2 V, depending on the layer, so only the mean of many is a prediction. A state's shares are as the DFT code divides it among the atoms, and another division would give other shares.", "zero_of_the_shifts": "The blank only adds HfO₂ to HfO₂, which should shift nothing, yet its vacuum step lies 0.26 ± 0.05 V from that of the stack with no layer, for an unknown cause. So the zero of these shifts is unsure by about that much, and those from the blank were mostly more negative than the measured ones.", "threshold_shift_of_all_cells_V": {"mean": -0.357, "standard_error": 0.072, "cells": 128, "mean_from_the_stack_with_no_layer": -0.092}, "r2SCAN": {"vacuum_step_hafnia_less_silica_eV": -0.552, "slab_gap_eV": 4.493, "highest_filled_state_shares": {"O": 0.94, "Si": 0.01, "Hf": 0.02, "Y": 0.01, "La": 0.03}, "lowest_empty_state_shares": {"O": 0.4, "Si": 0.0, "Hf": 0.59, "Y": 0.01, "La": 0.0}, "threshold_shift_V": -0.992, "largest_force_left_eV_per_angstrom": 0.1, "dopants": {"La": {"effective_coordination_number": 6.22, "oxygen_bond_angstrom": 2.45, "share_of_its_oxygens_on_Si": 0.47, "share_of_its_oxygens_on_Hf": 0.67}, "Y": {"effective_coordination_number": 5.18, "oxygen_bond_angstrom": 2.254, "share_of_its_oxygens_on_Si": 0.54, "share_of_its_oxygens_on_Hf": 0.54}}, "Si_O_Si_bridges": 39, "oxygens_on_one_Si": 18, "O_O_bonds": 0}, "structure_from_the_learned_potentials": {"cell_angstrom": [10.5, 10.5, 29.0], "elements": "O Si Si Si O O O Si O O O O O O O Si O O Si Si O O Si O O Si O O Si O Si O Si O Si O O O Si O O O O O Si Si O O O Si O O O O Si O O Si O O O O O Si O Si O Si Si Si O O O O O Hf O Hf O O Hf Hf Hf Hf Hf O O O Hf O O O O Hf O Hf O O O O O O O O O O O O O Hf O Hf Hf O Hf Hf O O O O Hf Hf O O O Hf O O Hf O Hf Hf Hf O O O Hf O O O O Hf O O Y O Y Y O La O O Y O O O O O Y O Y La O O", "tags": "11101010011010101100010010001110100001111110111101101010100001010011101011112111111121212122222122121222122212212221111121112221112222112212212111111111111111111111", "positions_angstrom": [[0.342, 0.257, 12.268], [6.496, 9.685, 10.336], [1.109, 10.183, 10.973], [6.634, 8.382, 7.352], [6.87, 4.434, 13.637], [3.826, 2.789, 8.667], [6.642, 8.481, 11.326], [9.465, 2.589, 8.119], [0.504, 2.255, 7.656], [6.863, 8.788, 14.78], [0.296, 8.905, 10.343], [0.215, 10.23, 7.613], [3.736, 1.191, 13.048], [9.564, 5.928, 5.932], [7.672, 0.374, 10.399], [0.152, 10.073, 5.978], [3.135, 5.25, 9.094], [8.931, 1.985, 12.167], [8.408, 1.641, 5.683], [4.251, 2.934, 7.127], [5.741, 6.997, 7.354], [2.393, 6.837, 15.721], [5.97, 5.375, 7.274], [7.142, 5.053, 6.211], [6.834, 5.511, 11.272], [5.689, 0.572, 5.945], [8.088, 7.968, 6.808], [10.138, 7.206, 8.243], [3.416, 5.606, 15.326], [3.764, 6.905, 11.069], [6.313, 4.363, 10.261], [8.391, 1.663, 7.318], [3.428, 3.84, 9.834], [6.766, 9.087, 8.794], [2.854, 0.858, 5.99], [1.548, 0.157, 5.318], [4.211, 0.313, 5.275], [1.123, 0.858, 9.83], [0.664, 7.613, 9.428], [7.922, 10.39, 17.03], [7.039, 2.963, 10.601], [1.515, 1.608, 16.325], [4.791, 4.042, 10.745], [4.683, 4.481, 6.828], [10.104, 1.38, 13.202], [4.013, 10.374, 12.084], [7.694, 6.899, 13.231], [9.372, 2.444, 9.746], [3.076, 2.492, 6.065], [7.757, 5.365, 12.653], [2.223, 7.766, 8.92], [6.43, 4.784, 8.71], [1.066, 6.291, 10.398], [9.149, 4.119, 7.723], [7.838, 7.493, 14.743], [2.651, 0.53, 7.601], [2.629, 9.898, 11.333], [9.586, 7.378, 6.709], [9.504, 0.503, 5.284], [8.792, 3.213, 5.284], [6.974, 1.133, 5.094], [2.31, 3.482, 10.91], [6.045, 9.573, 6.439], [8.166, 1.834, 10.749], [5.433, 1.809, 6.981], [8.686, 4.574, 6.229], [4.669, 5.687, 16.391], [2.825, 8.262, 16.351], [2.722, 6.569, 9.951], [1.196, 0.878, 8.234], [9.241, 4.97, 12.284], [10.424, 8.464, 5.812], [3.24, 2.759, 18.251], [4.974, 2.467, 20.214], [5.253, 0.745, 16.434], [10.267, 3.888, 19.744], [10.245, 1.124, 22.091], [4.874, 1.503, 18.318], [8.52, 7.74, 20.158], [6.603, 5.002, 17.919], [6.835, 8.863, 19.81], [1.468, 6.494, 18.666], [10.28, 9.14, 19.727], [6.839, 3.826, 19.724], [6.745, 4.903, 23.479], [1.494, 2.536, 20.175], [4.997, 8.855, 23.844], [6.806, 2.355, 18.244], [4.997, 7.487, 22.373], [7.223, 6.342, 15.692], [3.241, 3.652, 21.893], [6.745, 6.37, 22.085], [10.249, 3.652, 21.896], [10.245, 4.901, 23.482], [3.243, 1.123, 22.088], [1.519, 1.318, 18.444], [4.992, 3.605, 23.844], [1.498, 8.851, 23.845], [4.152, 5.824, 13.878], [10.244, 6.371, 22.089], [5.069, 7.707, 20.135], [1.497, 3.604, 23.856], [1.494, 0.794, 23.906], [8.495, 0.798, 23.905], [8.558, 4.951, 19.652], [8.492, 6.049, 23.903], [6.752, 3.65, 21.896], [4.996, 0.796, 23.898], [5.236, 3.129, 15.245], [4.996, 2.237, 22.372], [6.753, 8.9, 21.89], [6.708, 4.357, 15.761], [1.495, 7.486, 22.371], [1.494, 6.048, 23.903], [8.496, 7.488, 22.371], [5.059, 6.278, 18.352], [10.462, 7.89, 18.104], [6.472, 7.946, 17.928], [3.203, 0.256, 18.035], [1.431, 7.761, 20.249], [10.245, 10.148, 23.476], [3.238, 3.973, 19.844], [8.418, 10.255, 19.808], [3.2, 5.5, 18.483], [3.247, 6.372, 22.089], [6.748, 10.151, 23.475], [10.247, 8.9, 21.889], [10.315, 0.069, 18.08], [8.566, 1.236, 18.472], [5.126, 4.984, 19.944], [1.494, 2.239, 22.38], [8.497, 2.241, 22.378], [3.244, 10.148, 23.475], [8.5, 3.606, 23.855], [10.19, 2.562, 18.158], [2.455, 4.298, 15.188], [3.244, 4.9, 23.48], [6.749, 1.122, 22.086], [8.629, 3.926, 16.034], [4.997, 6.048, 23.906], [8.499, 8.854, 23.846], [6.195, 9.486, 16.494], [3.244, 8.9, 21.888], [1.414, 10.356, 19.933], [5.238, 7.431, 12.562], [2.936, 7.934, 17.96], [10.062, 9.753, 16.045], [3.285, 0.522, 15.398], [4.258, 8.884, 15.963], [8.687, 6.32, 17.655], [8.534, 2.466, 20.229], [9.646, 0.778, 14.585], [0.242, 3.787, 11.485], [5.12, 0.024, 10.836], [1.397, 5.07, 20.142], [0.232, 5.094, 17.817], [1.768, 9.374, 15.845], [4.361, 9.244, 13.161], [3.322, 9.275, 19.704], [0.498, 2.736, 13.418], [0.39, 3.428, 15.912], [4.32, 3.494, 13.3], [5.496, 10.283, 19.196], [9.263, 7.829, 15.393]]}, "structure_after_r2SCAN": {"cell_angstrom": [10.5, 10.5, 29.0], "elements": "O Si Si Si O O O Si O O O O O O O Si O O Si Si O O Si O O Si O O Si O Si O Si O Si O O O Si O O O O O Si Si O O O Si O O O O Si O O Si O O O O O Si O Si O Si Si Si O O O O O Hf O Hf O O Hf Hf Hf Hf Hf O O O Hf O O O O Hf O Hf O O O O O O O O O O O O O Hf O Hf Hf O Hf Hf O O O O Hf Hf O O O Hf O O Hf O Hf Hf Hf O O O Hf O O O O Hf O O Y O Y Y O La O O Y O O O O O Y O Y La O O", "tags": "11101010011010101100010010001110100001111110111101101010100001010011101011112111111121212122222122121222122212212221111121112221112222112212212111111111111111111111", "positions_angstrom": [[0.408, 0.109, 12.224], [6.563, 9.588, 10.34], [1.141, 10.104, 10.896], [6.634, 8.382, 7.352], [7.37, 4.158, 13.363], [3.826, 2.789, 8.667], [6.787, 8.418, 11.355], [9.465, 2.589, 8.119], [0.504, 2.255, 7.656], [7.27, 8.346, 14.486], [0.291, 8.928, 10.19], [0.215, 10.23, 7.613], [3.79, 0.952, 12.916], [9.564, 5.928, 5.932], [7.676, 0.31, 10.387], [0.152, 10.073, 5.978], [3.212, 5.297, 9.07], [8.958, 1.764, 12.167], [8.408, 1.641, 5.683], [4.251, 2.934, 7.127], [5.741, 6.997, 7.354], [2.818, 6.241, 15.59], [5.97, 5.375, 7.274], [7.142, 5.053, 6.211], [6.943, 5.473, 11.197], [5.689, 0.572, 5.945], [8.088, 7.968, 6.808], [10.138, 7.206, 8.243], [3.896, 5.098, 15.099], [3.98, 7.024, 10.905], [6.38, 4.323, 10.232], [8.391, 1.663, 7.318], [3.496, 3.894, 9.806], [6.766, 9.087, 8.794], [2.854, 0.858, 5.99], [1.548, 0.157, 5.318], [4.211, 0.313, 5.275], [1.164, 0.888, 9.848], [0.748, 7.617, 9.348], [8.423, 9.774, 16.819], [7.044, 2.884, 10.606], [1.911, 0.969, 15.989], [4.86, 4.056, 10.703], [4.683, 4.481, 6.828], [10.103, 1.127, 13.22], [4.03, 10.148, 11.957], [8.356, 6.624, 12.94], [9.367, 2.323, 9.721], [3.076, 2.492, 6.065], [8.121, 5.148, 12.335], [2.292, 7.811, 8.778], [6.43, 4.784, 8.71], [1.244, 6.435, 10.392], [9.149, 4.119, 7.723], [8.34, 7.125, 14.471], [2.651, 0.53, 7.601], [2.651, 9.722, 11.195], [9.586, 7.378, 6.709], [9.504, 0.503, 5.284], [8.792, 3.213, 5.284], [6.974, 1.133, 5.094], [2.431, 3.454, 10.883], [6.045, 9.573, 6.439], [8.18, 1.751, 10.749], [5.433, 1.809, 6.981], [8.686, 4.574, 6.229], [5.208, 5.182, 16.081], [3.331, 7.698, 16.104], [2.845, 6.676, 9.874], [1.196, 0.878, 8.234], [9.432, 4.643, 11.606], [10.424, 8.464, 5.812], [3.763, 2.204, 17.875], [5.495, 1.851, 19.855], [5.738, 0.202, 16.055], [10.818, 3.327, 19.416], [10.801, 0.516, 21.746], [5.412, 0.97, 17.935], [9.072, 7.155, 19.787], [7.146, 4.47, 17.603], [7.409, 8.3, 19.469], [2.036, 5.922, 18.349], [10.839, 8.555, 19.41], [7.397, 3.264, 19.383], [7.301, 4.295, 23.134], [2.045, 1.956, 19.829], [5.553, 8.247, 23.499], [7.353, 1.798, 17.907], [5.553, 6.879, 22.028], [7.746, 5.939, 15.388], [3.797, 3.044, 21.549], [7.301, 5.762, 21.74], [10.805, 3.044, 21.552], [10.801, 4.293, 23.137], [3.799, 0.515, 21.743], [2.049, 0.733, 18.12], [5.548, 2.997, 23.499], [2.054, 8.243, 23.5], [4.526, 5.438, 13.623], [10.8, 5.763, 21.744], [5.626, 7.143, 19.82], [2.053, 2.996, 23.511], [2.05, 0.186, 23.561], [9.051, 0.19, 23.56], [9.109, 4.373, 19.324], [9.048, 5.441, 23.558], [7.308, 3.042, 21.551], [5.552, 0.188, 23.553], [5.869, 2.643, 14.947], [5.552, 1.628, 22.028], [7.309, 8.292, 21.545], [7.264, 3.942, 15.455], [2.051, 6.878, 22.026], [2.05, 5.44, 23.558], [9.052, 6.88, 22.026], [5.61, 5.731, 18.069], [11.051, 7.331, 17.788], [7.024, 7.353, 17.631], [3.74, -0.301, 17.701], [1.998, 7.188, 19.928], [10.801, 9.54, 23.132], [3.784, 3.384, 19.504], [8.971, 9.687, 19.552], [3.761, 4.924, 18.17], [3.803, 5.764, 21.744], [7.304, 9.543, 23.13], [10.803, 8.292, 21.544], [10.833, -0.492, 17.818], [9.088, 0.657, 18.197], [5.678, 4.392, 19.633], [2.05, 1.631, 22.035], [9.053, 1.632, 22.033], [3.8, 9.54, 23.13], [9.056, 2.998, 23.51], [10.706, 1.997, 17.835], [3.03, 3.736, 14.932], [3.8, 4.292, 23.135], [7.305, 0.514, 21.741], [9.189, 3.583, 15.781], [5.553, 5.44, 23.561], [9.055, 8.246, 23.502], [6.67, 8.962, 16.267], [3.8, 8.292, 21.544], [1.972, 9.782, 19.605], [5.432, 7.24, 12.512], [3.517, 7.387, 17.702], [10.603, 9.342, 15.762], [3.741, -0.069, 15.076], [4.768, 8.246, 15.642], [9.242, 5.808, 17.33], [9.074, 1.891, 19.905], [9.708, 0.422, 14.556], [0.417, 3.253, 11.411], [5.147, -0.147, 10.767], [1.957, 4.496, 19.829], [0.79, 4.523, 17.532], [2.268, 8.788, 15.586], [4.374, 9.049, 13.084], [3.888, 8.733, 19.398], [0.533, 2.452, 13.439], [0.877, 2.945, 15.726], [4.795, 3.068, 13.118], [6.084, 9.688, 18.701], [9.75, 7.471, 15.138]]}, "run_times": ["melt and quench of 2 cells with the learned potential PET-MAD, 64 runs (164 atoms): 2,254 to 5,238 s each on 4 vCPUs (AMD EPYC, Intel Xeon).", "r²SCAN relaxation, 128 runs (164 atoms): 128 to 759 s each on 16 vCPUs (AMD EPYC, Intel Xeon).", "HSE06 single point, 4 runs (164 atoms): 476 to 512 s each on 16 vCPUs (AMD EPYC)."]}